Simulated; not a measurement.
{"property": "binding energies and charge levels of a defect pair", "host": "zinc-blende AlAs", "formula": "AlAs", "space_group": "F-43m", "defect": "Si on a site of Al next to a vacancy of As", "symbol": "Si_Al–v_As", "method": "The defects' values and the gaps are calculated by DFT, and not measured. The main ones are the hybrid HSE06's, with r²SCAN's beside them where those were obtained. The program is the DFT code (and for some runs version 0.2.0), a plane-wave PAW code, at 420 eV, with one mean-value k-point in each supercell. In every functional the cell is held at r²SCAN's lattice, and the host's sites and the distances between them are r²SCAN's. At each charge r²SCAN relaxed many starts in the small cell (sites, bonds made or broken, spins and random moves), and the best of those in the main cell. HSE06 then relaxed the best few at the charges that might be stable, with further starts where a carrier might settle on one atom. In the main cell the lowest states' energies add r²SCAN's change from that k-point to a 2×2×2 mesh. Charged cells have Kumagai and Oba's correction (Phys. Rev. B 89, 195205), by our own code, with the static permittivity. Band edges are the perfect crystal's in the same functional, a hybrid's from a coarse mesh plus r²SCAN's change to a fine one, and they aren't shifted to the measured gap. As a check of the size, r²SCAN's lowest structures were relaxed again in the large cell. There is no spin–orbit coupling, dispersion term or vibrational energy. Each run's spin is collinear and fixed. Open shells with no net spin were tried only on dangling bonds in a covalent crystal, or where some moments had turned over by themselves. Holes on separate anions were mostly tried only with parallel spins, so their net spin is undecided.", "known_error": "Against 60 measured levels of pairs, most of them in Si and none a deep one in an oxide, this method's HSE06 missed by 0.09 eV on average and by at most 0.42, so close levels or spins may be in the wrong order, and 14 of the 60 came out metastable or at or beyond a band's edge. Against 18 measured binding energies HSE06 missed by 0.21 eV on average and by at most 0.74, nearly always binding too strongly. Other functionals' values weren't checked against measurements. Levels in wide-gap oxides and nitrides are probably less sure, since they move with the share of exact exchange. The large cell moved about 95% of r²SCAN's levels and bindings by 0.09 eV or less, though it tends to move a layered host's further. Searching 61 defects again, with three times the random moves, found a lower state in HSE06 for 5 of them, by 0.2 to 0.5 eV, and at 7 of 183 stable charges.", "definitions": "The two parts are nearest neighbours of their kinds of site, and an interstitial lies beside its partner or on an atom beside it. A binding energy is the separate parts' energy less the pair's, so it's positive where they attract. At a fixed charge the parts share it in the cheapest way that their counted states allow, which may leave a hole (h⁺) or an electron (e⁻) to the crystal. At a given Fermi level each has its own stable charge, and electrons come and go at that level. A neutral defect is the lowest of its neutral state and its charged ones with their carriers given to the crystal, at the band's edge or self-trapped. Each charge has the lowest sites, shape and spin that were found for it, so a level may join states on unlike sites. Levels are thermodynamic. Stable charges, structures and unlabelled values are HSE06's. A level at or just beyond an edge is of a localised state, and may lie inside the real gap, above all where HSE06's is too narrow. Another functional's values are for the same charges, from its own valence band, and may lie outside its own gap. They're left out where no such state was obtained in it, or its lowest isn't counted. A state isn't counted if a carrier has over 30% of its weight spread on the far half of the atoms, so shallow, hydrogen-like levels are missing, and such a donor or acceptor shows as charged across the gap. Nor is one in which the host breaks down at an extreme charge, by joining its anions with more holes than the parts bring or by further atoms leaving their sites, though most that have a milder charge's shape do count, as do most pairs with v_O at +2. Such states weren't searched in full. A state's energy is its cell's less the perfect cell's, with its electrons exchanged at the valence band's top and no reservoir for its atoms. Its nearest atoms are in Å from its middle. An atom's moment is the spin in its share of the cell, which can be a neighbour's dangling bond's. A small v is a vacancy.", "notes_with_values_in_HSE06_unless_they_name_another_method": ["Some of these results are doubtful; see the notes after them."], "band_gap_eV": {"HSE06": 2.09, "r2SCAN": 1.82}, "binding_energies": {"at_fixed_charge": [{"reaction": "Si_Al(+1) + v_As(+1) → Si_Al–v_As(+2)", "binding_eV": {"HSE06": -0.09, "r2SCAN": -0.09, "r2SCAN_in_the_large_cell": -0.1}}, {"reaction": "Si_Al(+1) + v_As(-1) → Si_Al–v_As(0)", "binding_eV": {"HSE06": 0.68, "r2SCAN": 0.76, "r2SCAN_in_the_large_cell": 0.76}}, {"reaction": "Si_Al(+1) + v_As(-1) + e⁻ → Si_Al–v_As(-1)", "binding_eV": {"HSE06": 1.19}}], "by_fermi_level_in_HSE06": [{"fermi_level": "the valence band's top", "reaction": "Si_Al(+1) + v_As(+3) + 2 e⁻ → Si_Al–v_As(+2)", "binding_eV": {"HSE06": -0.75}}, {"fermi_level": "mid-gap", "reaction": "Si_Al(+1) + v_As(+1) + 2 e⁻ → Si_Al–v_As(0)", "binding_eV": {"HSE06": 0.18}}, {"fermi_level": "the conduction band's bottom", "reaction": "Si_Al(+1) + v_As(-1) + e⁻ → Si_Al–v_As(-1)", "doubt": "Undecided, since in HSE06 it would move by +0.4 eV with the rearranged states that aren't counted.", "binding_eV": {"HSE06": 1.19}}], "between_neutral_defects_in_HSE06": {"binding_eV": {"HSE06": 1.56}, "with_their_carriers_in_the_crystal": ["Si_Al(+1)"]}}, "stable_charges_in_HSE06": [2, 0, -1], "charge_transition_levels": [{"transition": "(+2/0)", "above_valence_band_eV": {"HSE06": 0.91, "r2SCAN": 0.7, "r2SCAN_in_the_large_cell": 0.69}, "below_conduction_band_in_HSE06_eV": 1.18}, {"transition": "(0/-1)", "above_valence_band_eV": {"HSE06": 1.58, "r2SCAN": 1.34, "r2SCAN_in_the_large_cell": 1.34}, "below_conduction_band_in_HSE06_eV": 0.51}], "levels_of_metastable_charges_between": [{"transition": "(+2/+1)", "above_valence_band_eV": {"HSE06": 0.98, "r2SCAN": 0.68}, "below_conduction_band_in_HSE06_eV": 1.11}, {"transition": "(+1/0)", "above_valence_band_eV": {"HSE06": 0.84, "r2SCAN": 0.72}, "below_conduction_band_in_HSE06_eV": 1.25}], "levels_at_or_just_beyond_an_edge_in_HSE06": [{"transition": "(-1/-2)", "above_valence_band_eV": {"HSE06": 2.14, "r2SCAN": 1.93, "r2SCAN_in_the_large_cell": 1.93}, "below_conduction_band_in_HSE06_eV": -0.04}], "parts_alone": {"Si_Al": {"stable_charges_in_HSE06": [1], "charge_transition_levels": [], "levels_at_or_just_beyond_an_edge_in_HSE06": [{"transition": "(+1/-1)", "above_valence_band_eV": {"HSE06": 2.14, "r2SCAN": 1.92, "r2SCAN_in_the_large_cell": 1.92}, "below_conduction_band_in_HSE06_eV": -0.05}]}, "v_As": {"stable_charges_in_HSE06": [3, 1, -1], "charge_transition_levels": [{"transition": "(+3/+1)", "above_valence_band_eV": {"HSE06": 0.33, "r2SCAN": 0.07, "r2SCAN_in_the_large_cell": 0.08}, "below_conduction_band_in_HSE06_eV": 1.76}, {"transition": "(+1/-1)", "above_valence_band_eV": {"HSE06": 1.29, "r2SCAN": 1.13, "r2SCAN_in_the_large_cell": 1.11}, "below_conduction_band_in_HSE06_eV": 0.8}], "levels_of_metastable_charges_between": [{"transition": "(+3/+2)", "above_valence_band_eV": {"HSE06": 0.46, "r2SCAN": 0.13, "r2SCAN_in_the_large_cell": 0.14}, "below_conduction_band_in_HSE06_eV": 1.63}, {"transition": "(+2/+1)", "above_valence_band_eV": {"HSE06": 0.2, "r2SCAN": 0.01, "r2SCAN_in_the_large_cell": 0.01}, "below_conduction_band_in_HSE06_eV": 1.89}, {"transition": "(+1/0)", "above_valence_band_eV": {"HSE06": 1.38, "r2SCAN": 1.14, "r2SCAN_in_the_large_cell": 1.13}, "below_conduction_band_in_HSE06_eV": 0.72}, {"transition": "(0/-1)", "above_valence_band_eV": {"HSE06": 1.21, "r2SCAN": 1.11, "r2SCAN_in_the_large_cell": 1.09}, "below_conduction_band_in_HSE06_eV": 0.88}]}}, "states": [{"method": "HSE06, with r²SCAN's change to the finer mesh in its energy", "charge": 4, "stable_for_fermi_levels_eV": null, "net_spin_μB": 0, "structure": "One Si lies 0.61 Å from a 4-fold site of Al, with 3 As at 2.31 Å. A 4-fold site of As is empty, 3.07 Å from the Si.", "energy_eV": {"HSE06": 4762.898}, "of_which_Kumagai_Oba_correction_eV": 1.517}, {"method": "HSE06, with r²SCAN's change to the finer mesh in its energy", "charge": 3, "stable_for_fermi_levels_eV": null, "net_spin_μB": 1, "structure": "One Si lies on a 4-fold site of Al, with 3 As at 2.37 Å. A 4-fold site of As is empty, 2.61 Å from the Si. Its largest moments, in μB, are 0.58 on Si.", "energy_eV": {"HSE06": 4762.471}, "of_which_Kumagai_Oba_correction_eV": 0.806}, {"method": "HSE06, with r²SCAN's change to the finer mesh in its energy", "charge": 2, "stable_for_fermi_levels_eV": [0.0, 0.91], "net_spin_μB": 0, "structure": "One Si lies 0.33 Å from a 4-fold site of Al, with 3 As at 2.45 Å. A 4-fold site of As is empty, 2.13 Å from the Si.", "energy_eV": {"HSE06": 4762.303}, "of_which_Kumagai_Oba_correction_eV": 0.312, "nearest_atoms": ["Si 0.61 0.62 -0.62", "As -0.53 2.15 -2.15", "As 2.15 -0.53 -2.15", "As 2.15 2.15 0.53", "Al -2.24 -2.25 -1.05", "Al -2.24 1.05 2.25", "Al 1.07 -2.27 2.27"]}, {"method": "HSE06, with r²SCAN's change to the finer mesh in its energy", "charge": 1, "stable_for_fermi_levels_eV": null, "net_spin_μB": 1, "structure": "One Si lies on a 4-fold site of Al, with 3 As at 2.43 Å. A 4-fold site of As is empty, 2.31 Å from the Si. Its largest moments, in μB, are 0.25 on Si, 0.11 on Al, 0.11 on Al and 0.11 on Al.", "energy_eV": {"HSE06": 4763.281}, "of_which_Kumagai_Oba_correction_eV": 0.048}, {"method": "HSE06, with r²SCAN's change to the finer mesh in its energy", "charge": 0, "stable_for_fermi_levels_eV": [0.91, 1.58], "net_spin_μB": 0, "structure": "One Si lies on a 4-fold site of Al, with 3 As at 2.45 Å. A 4-fold site of As is empty, 2.26 Å from the Si.", "energy_eV": {"HSE06": 4764.121}, "of_which_Kumagai_Oba_correction_eV": 0, "nearest_atoms": ["Si 0.65 -0.65 0.65", "Al -1.94 1.94 0.42", "Al -1.94 -0.42 -1.94", "Al 0.42 1.94 -1.94", "As 2.17 -2.17 -0.53", "As 2.17 0.53 2.17", "As -0.53 -2.17 2.17"], "next_state_found": {"method": "HSE06", "higher_by_eV": {"HSE06": 0.63}, "net_spin_μB": 2, "structure": "One Si lies on a 4-fold site of Al, with 3 As at 2.41 to 2.42 Å. A 4-fold site of As is empty, 2.35 Å from the Si. Its largest moments, in μB, are 0.36 on Si, 0.34 on Al, 0.26 on Al and 0.19 on Al."}}, {"method": "HSE06, with r²SCAN's change to the finer mesh in its energy", "charge": -1, "stable_for_fermi_levels_eV": [1.58, 2.09], "net_spin_μB": 1, "structure": "One Si lies on a 4-fold site of Al, with 3 As at 2.44 to 2.49 Å and 1 Al at 3.11 Å. A 4-fold site of As is empty, 2.23 Å from the Si. Of the host's other atoms, these have drawn together: Al–Al from 4.01 to 2.87 Å and Al–Al from 4.01 to 2.88 Å. Its largest moments, in μB, are 0.21 on Al, 0.21 on Al and 0.15 on Al.", "energy_eV": {"HSE06": 4765.706}, "of_which_Kumagai_Oba_correction_eV": 0.167, "nearest_atoms": ["Si 0.70 -0.61 0.61", "Al 0.04 1.54 -1.54", "Al -1.90 2.05 0.52", "Al -1.90 -0.52 -2.05", "As 2.14 -2.22 -0.52", "As 2.14 0.52 2.22", "As -0.57 -2.12 2.13"], "next_state_found": {"method": "HSE06, with r²SCAN's change to the finer mesh in its energy", "higher_by_eV": {"HSE06": 0.04}, "net_spin_μB": 1, "structure": "One Si lies on a 4-fold site of Al, with 3 As at 2.46 to 2.47 Å. A 4-fold site of As is empty, 2.20 Å from the Si. Of the host's other atoms, these have drawn together: Al–Al from 4.01 to 2.77 Å. Its largest moments, in μB, are 0.39 on Al."}}, {"method": "HSE06, with r²SCAN's change to the finer mesh in its energy", "charge": -2, "stable_for_fermi_levels_eV": null, "net_spin_μB": 0, "structure": "One Si lies 0.97 Å from a 4-fold site of Al, with 3 As at 2.48 to 3.02 Å and 2 Al at 2.70 to 2.72 Å. A 4-fold site of As is empty, 1.68 Å from the Si. Of the host's other atoms, these have drawn together: Al–Al from 4.01 to 2.83 Å.", "energy_eV": {"HSE06": 4767.841}, "of_which_Kumagai_Oba_correction_eV": 0.553}], "search": {"charges_tried": [-4, -3, -2, -1, 0, 1, 2, 3, 4, 5, 6], "r2SCAN_relaxations_in_the_small_cell": 462, "r2SCAN_relaxations_in_the_main_cell": 97, "HSE06_relaxations": 24}, "host_crystal": {"lattice": "relaxed in r²SCAN", "primitive_cell_Å": ["2.8390 -2.8390 0.0000", "-2.8390 0.0000 -2.8389", "2.8390 2.8390 0.0000"], "atoms_Å": ["Al 0.0000 0.0000 0.0000", "As 1.4195 -1.4195 -1.4195"], "static_permittivity_in_r2SCAN_xx_yy_zz": [10.2, 10.2, 10.2], "supercells": {"small": {"atoms": 64, "nearest_image_Å": 11.4}, "main": {"atoms": 216, "nearest_image_Å": 17.0, "matrix": [[-3, -6, -3], [-3, 0, 3], [-3, 0, -3]], "k_point": [0.23, -0.23, -0.25]}, "large": {"atoms": 512, "nearest_image_Å": 22.7}}}, "notes_on_the_results": {"notes_with_values_in_HSE06_unless_they_name_another_method": ["Si_Al–v_As(-2) is metastable: in r²SCAN the same atoms are 1.07 eV lower as another defect, which isn't counted and wasn't itself searched. There: One Si lies on a 4-fold site of As, with 3 Al at 2.44 Å. A 4-fold site of Al is empty, 2.59 Å from the Si.", "Si_Al–v_As(-2) is metastable: in HSE06 the same atoms are 0.38 eV lower as another defect, which isn't counted and wasn't itself searched. There: One Al lies 0.84 Å from a 4-fold site of As, with 2 Al at 2.60 Å, 1 Si at 2.61 Å and 3 As at 3.04 to 3.10 Å. One Si lies on a 4-fold site of Al, with 3 As at 2.43 to 2.48 Å and 1 Al at 2.61 Å. A 4-fold site of Al is empty, 1.62 Å from the Al and 3.75 Å from the Si. Those two atoms are 2.61 Å apart.", "In HSE06, for Fermi levels from 1.72 to 2.09 eV, the atoms of Si_Al–v_As are lowest at the charge -2, by up to 0.37 eV, with an atom on or near another's site. That is taken as another defect and isn't counted, so the charges that are given as stable there are only metastable. There: One Al lies 0.84 Å from a 4-fold site of As, with 2 Al at 2.60 Å, 1 Si at 2.61 Å and 3 As at 3.04 to 3.10 Å. One Si lies on a 4-fold site of Al, with 3 As at 2.43 to 2.48 Å and 1 Al at 2.61 Å. A 4-fold site of Al is empty, 1.62 Å from the Al and 3.75 Å from the Si. Those two atoms are 2.61 Å apart.", "In r²SCAN, at some Fermi levels, the atoms of Si_Al–v_As are lower as another defect of charge -3, which isn't counted. There: One Si lies on a 4-fold site of As, with 3 Al at 2.40 Å. A 4-fold site of Al is empty, 2.41 Å from the Si. Its largest moments, in μB, are 0.63 on Si."]}, "run_times": ["search of many r²SCAN relaxations, four at a time, in the small cell, 16 runs (63 to 64 atoms): 570 to 2,429 s each on 16 vCPUs (AMD EPYC).", "r²SCAN relaxation, in the main cell, 99 runs: 5 to 25 s each on one H100.", "HSE06 band edges, in the primitive cell (2 atoms): 7 s on 32 vCPUs (AMD EPYC).", "r²SCAN band edges, in the primitive cell, 2 runs (2 atoms): 5 to 24 s each on 32 vCPUs (AMD EPYC).", "HSE06 relaxation, in the main cell, 25 runs: 11 to 63 s each on one H100.", "r²SCAN single point, in the main cell on 2×2×2 k-points, 23 runs: 8 to 16 s each on one H100.", "r²SCAN single point, in the main cell, 11 runs: 4 to 7 s each on one H100.", "r²SCAN relaxation, in the large cell, 7 runs: 11 to 35 s each on one H100."]}